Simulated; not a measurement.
{"formula": "MgFe2NbO6", "space_group": "P1", "property": "band gap and magnetic moments under pressure", "method": {"name": "r²SCAN+U (U = 2.5 eV on Fe), from cells of slightly less and more volume with the shape and atoms relaxed, at 0 K", "program": "dft", "known_error": "In our tests of r²SCAN on nine mostly stiff crystals without moments, the gap's dE/d ln V was on average 1.0 eV from the measured one and its dE/dP 7 meV per GPa, though a soft crystal's error per GPa can be many times that, and those tests say nothing of a magnet's slopes."}, "notes": ["The remaining notes are on the crystal's structure and ground state.", "In our tests on oxides, the gap in r²SCAN with a U missed measured ones by 0.5 eV on average, and was about as often too wide as too narrow.", "r²SCAN+U can choose the wrong magnetic order, or give one to a crystal that really has none."], "caution": "Some of these results are doubtful; see the notes after them.", "structure": {"cell": {"a": 5.148, "b": 5.159, "c": 5.521, "alpha": 91.02, "beta": 116.83, "gamma": 119.56}, "sites": [["Mg", "1a", 0, 0, 0], ["Fe", "1a", 0.4166, 0.7044, 0.1252], ["Fe", "1a", 0.4265, 0.2108, 0.6398], ["Nb", "1a", 0.0009, 0.4987, 0.5047], ["O", "1a", 0.1952, 0.7824, 0.3181], ["O", "1a", 0.2076, 0.9059, 0.8007], ["O", "1a", 0.5027, 0.5937, 0.8123], ["O", "1a", 0.5336, 0.3939, 0.3219], ["O", "1a", 0.8919, 0.2952, 0.7992], ["O", "1a", 0.9308, 0.1309, 0.3229]], "relaxed_in": "r²SCAN+U (U = 2.5 eV on Fe)", "starting_structure": "a calculated one from the Alexandria database"}, "values": {"gap_slope_with_pressure_meV_per_GPa": -12.6, "gap_slope_with_log_volume_eV": 2.08, "least_direct_gap_slope_with_log_volume_eV": null, "log_moment_slope_with_log_volume": 0.11, "hydrostatic_bulk_modulus_GPa": 165}, "ground_state": {"method": "r²SCAN+U", "program": "dft", "energy_above_hull_meV_per_atom": 24, "band_gap_eV": 1.45, "magnetic_order": "ferrimagnetic"}, "notes_on_the_results": {"notes": ["With 2% less and more volume (steps of 0.02 in ln V), and the shape and atoms relaxed, in the same magnetic order, the pressure changes by +3.46 and −3.15 GPa, which is a bulk modulus of 165 GPa. Each 1% of volume changes a by 0.24%, b by 0.27% and c by 0.37%, and the angles too.", "The r²SCAN+U gap changes by −42 meV when squeezed and by +42 meV when stretched, so dE/d ln V is 2.08 eV and dE/dP is −12.6 meV per GPa.", "The least direct gap changes by −78 meV when squeezed and by +63 meV when stretched. Those make no single slope. The squeezed side alone gives a dE/d ln V of 3.92 eV and the stretched side 3.14, and neither counts as a result.", "The integral of the spin density's size, which is 0.86 μB per atom, changes by −0.22% when squeezed and by +0.20% when stretched, so d ln m/d ln V is 0.11. The net moment doesn't change.", "The remaining notes are on the crystal's structure and ground state.", "The lowest calculated mixture of competing phases rests on the fitted energy of Fe, with which that metal's compounds are usually off by 0.1 eV for each of its atoms, and seldom by over 0.3. Alloys and other metal-rich compounds of Fe are left out in r²SCAN+U, and one of them might lower the mixture."]}, "run_times": {"this_property": ["r²SCAN+U relaxation in a fixed cell, 9 runs (10 atoms, 7×7×7 k-mesh, spin-polarised): from 44 s (1 step) to 3.4 min (5 steps) on 16 vCPUs (Intel Xeon), summing to 20 min.", "r²SCAN+U single point with band energies, 3 runs (10 atoms, 7×7×7 k-mesh, spin-polarised): from 58 s (bands at 157 k-points) to 66 s (bands at 128 k-points) on 16 vCPUs (Intel Xeon), summing to 3.1 min.", "Together these used 6.2 vCPU-hours."]}}